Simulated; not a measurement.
{"formula": "LaNi2In5", "space_group": "Immm", "property": "optical response and colour of a metal", "method": {"name": "r²SCAN", "program": "dft", "known_error": "In our tests on 21 metals, its reflectance near 633 nm missed the measured one by 4 percentage points in the median, but by 19 to 28 in copper, TiN and AuAl₂, and in an earlier test by 38 in VN."}, "notes": ["The spectrum is that of independent particles, without local fields or spin–orbit coupling. The free electrons' damping isn't calculated, but taken as 0.1 eV. The transitions between bands are smeared by 0.1 eV, and their lifetimes, which would smooth peaks and dips, are left out.", "A reflectance is a flat surface's at normal incidence, and the colour is that of its mirror reflection in daylight. They and ε are means over polarisations. The film is free-standing and has that mean ε, and the sunlight is AM1.5G. The sphere is far smaller than the wavelength, and a value for a range is a mean over photon energy. The dip is the lowest clear local minimum from 390 to 750 nm, and its place is only rough.", "r²SCAN misplaces the f levels of La, so the transitions from or to them are unreliable.", "The lowest plasmon is taken as the first energy at which ε₁ rises through zero with an ε₂ under 2, or under 5 if that zero is sharp. The strongest peak of energy loss can lie far higher. Over 8 eV ε₁ often grazes zero, so the plasmon can be many eV wide, and another zero could have counted. Its energy hasn't been tested against measurement."], "values": {"unscreened_plasma_energy_of_free_electrons_eV": 4.52, "least_unscreened_plasma_energy_over_polarisations_eV": 3.93, "polarisation_of_plasmon_and_onset": "along a", "lowest_plasmon_eV": 12.02, "interband_onset_eV": null, "reflectance_percent": {"450 nm": 57, "550 nm": 52, "633 nm": 56, "650 nm": 56}, "permittivity_at_633_nm": {"ε1": -0.97, "ε2": 21}, "dip_in_reflectance": {"wavelength_nm": 520, "reflectance_percent": 52}, "interband_ε2": {"0.5 eV": 37, "0.75 eV": 39, "1 eV": 32, "1.25 eV": 29, "1.5 eV": 27, "2 eV": 20, "3 eV": 18, "5 eV": 8.4}, "plasmonic_quality_−ε1/ε2_at_633_nm": 0.05, "colour_CIELAB": {"L*": 78, "a*": 4, "b*": -3, "C*": 5}, "sunlight_absorbed_by_an_opaque_piece_percent": 41, "daylight_through_a_10_nm_film_percent": 22, "width_of_hyperbolic_range_eV": 0.0, "absorption_of_a_small_sphere_in_water_um2_per_um3": {"400 to 700 nm": 13, "700 to 1350 nm": 4.9}, "mean_interband_ε2_from_800_to_2500_nm": 33}, "structure": {"cell": {"a": 4.319, "b": 7.638, "c": 10.42}, "sites": [["La", "2a", 0, 0, 0], ["Ni", "4j", 0.5, 0, 0.2595], ["In", "2d", 0.5, 0, 0.5], ["In", "8l", 0, 0.1966, 0.3432]], "relaxed_in": "r²SCAN", "starting_structure": "a calculated one from the Open Quantum Materials Database"}, "ground_state": {"method": "r²SCAN", "program": "dft", "energy_above_hull_meV_per_atom": 41, "magnetic_order": "none"}, "notes_on_the_results": {"notes": ["The free electrons' plasma energy is 4.52 eV (4.8 along a, 3.9 along b and 4.7 along c). The plasmon is given for light polarised along a, where the crystal conducts best. That polarisation's ε₁ first rises through zero at 1.43 eV, but with an ε₂ of 23 that is too damped to count as a plasmon. The lowest zero that is sharp, or has little loss, is the plasmon at 12.02 eV.", "For light polarised along a, the ε₂ of the transitions between bands is already over 1 at 0.3 eV, the lowest energy that is looked at, so no onset is given. A clear window, in which it stays under 1 just above the plasmon, is looked for only where the plasmon lies under 5 eV.", "At 633 nm, by axis, ε is 0.43 + 20i along a, 2.9 + 23i along b and −6.2 + 19i along c. Depending on the polarisation, it reflects 53% along a, 54% along b and 60% along c, a contrast of 7 points.", "The absorption of a small sphere of it in water has no strong, clear peak between 0.5 and 5 eV, but rises to 62 μm² per μm³ by 5 eV. The sphere's plasmon needs ε₁ near −3.5 and a small ε₂.", "From 0.74 eV to 2.32 eV, ε₁ is negative for one polarisation and positive for another, and that is the widest of several such stretches. But to count as hyperbolic it has to be larger in size than ε₂ in both, and no such range is 0.05 eV wide. Within that stretch it comes nearest at 1.19 eV, where ε is −7.4 + 26i along a, 8.0 + 28i along b and −1.1 + 35i along c."]}, "run_times": {"this_property": ["r²SCAN single point with independent-particle optics (8 atoms, 360 k-points, 129 bands, k·p interpolation between the k-points): 2.3 min on 4 vCPUs (AMD EPYC)."]}}